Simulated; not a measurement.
{"formula": "Ca3U2PuN6", "space_group": "C2/m", "property": "relaxed structure and formation energy", "method": {"name": "r²SCAN", "program": "dft", "known_error": "On compounds of Pa to Cm in our tests, with or without rVV10, it missed over 50 measured formation enthalpies by 0.07 to 0.08 eV per atom and 147 volumes by 2.2% on average."}, "notes": ["A learned potential took the relaxation's first steps, and DFT finished it. No distortion of lower symmetry was looked for, except any that an order of spins or orbitals brings, so the crystal may be unstable against one.", "The values with spin–orbit coupling rest on a further run, with no atom moved and the spins started along c. All the others leave it out. With Pa to Cm we haven't tested the coupling's effect on the formation energy against measurement, and it can differ much between functionals and between programs.", "The hull is built from a list of measured and predicted phases of these elements, in the same method. Most of those were relaxed by a learned potential and then loosely by DFT, which in a few left the potential's cell as it was.", "In our tests the cohesive energies of Th to Cm missed by up to 1 eV per atom.", "The density takes Pu's mass number as 244.", "The states at the Fermi level are averaged over about 0.1 eV.", "A label such as Ca1 counts that element's sites, in the structure's order.", "Our list of phases has no other structure of this formula, so none was compared.", "A partly filled 5f shell has several states in r²SCAN, and a calculation can end in one that is up to 0.1 eV per atom above the lowest, with another gap and another ranking of the magnetic orders. In our tests, r²SCAN's volumes for metals with moments on uranium, plutonium or americium ran from 6% too small to 15% too large. In our tests against measurement, r²SCAN bound U₂N₃ too strongly, by 0.12 to 0.15 eV per atom, though it had UN's formation energy right.", "The moments on uranium and plutonium are the spins alone, without the orbital moment, which opposes the spin and is usually as large or larger. The real moments on uranium and plutonium, and their order, may be quite different, and in many such metals they vanish. With five 5f electrons plutonium's real moment is about 1 μB at most, and with six it is zero, so a larger spin here doesn't mean a larger real moment.", "Uranium and plutonium have no stable isotopes, so this crystal is radioactive.", "r²SCAN can give a metal moments that are too large, or that the real one lacks, and can choose the wrong order."], "caution": "Some of these results are doubtful; see the notes after them.", "structure": {"cell": {"a": 15.158, "b": 3.524, "c": 7.025, "beta": 102.64}, "sites": [["Ca", "2a", 0, 0, 0], ["Ca", "4i", 0.3337, 0, 0.6656], ["U", "4i", 0.3342, 0, 0.1694], ["Pu", "2c", 0, 0, 0.5], ["N", "4i", 0.164, 0, 0.6078], ["N", "4i", 0.1769, 0, 0.0652], ["N", "4i", 0.4864, 0, 0.2512]], "relaxed_in": "r²SCAN", "before_relaxation": {"source": "a calculated one from the Alexandria database", "space_group": "C2/m", "cell": {"a": 15.215, "b": 3.511, "c": 6.996, "beta": 103.1}, "sites": [["Ca", "2a", 0, 0, 0], ["Ca", "4i", 0.3345, 0, 0.6659], ["U", "4i", 0.3342, 0, 0.1696], ["Pu", "2c", 0, 0, 0.5], ["N", "4i", 0.1644, 0, 0.6121], ["N", "4i", 0.176, 0, 0.0607], ["N", "4i", 0.4862, 0, 0.2571]]}}, "values": {"formation_energy_eV_per_atom": -1.539, "energy_above_hull_meV_per_atom": 44, "cohesive_energy_eV_per_atom": 5.63, "band_gap_eV": 0.0, "states_at_fermi_level_per_eV_per_atom": 0.36, "unenhanced_sommerfeld_coefficient_mJ_per_K2_per_mol_of_atoms": 0.85, "density_g_per_cm3": 8.39, "volume_Å3_per_atom": 15.25, "magnetic_order": "ferromagnetic", "kind_of_order_is_decided_in_this_method": true, "net_moment_μB_per_formula_unit": 8.0, "formation_energy_with_spin_orbit_eV_per_atom": -1.562, "band_gap_with_spin_orbit_eV": 0.0, "states_at_fermi_level_with_spin_orbit_per_eV_per_atom": 0.49, "dimensions_of_bonding": 3, "is_polar": false, "nearest_neighbours_Å": {"U–N": 2.25, "Pu–N": 2.44, "Ca–N": 2.51}, "neighbours": {"Ca1": "6 N (4 at 2.53 and 2 at 2.62 Å) [CaN₆ octahedron, angles 83 to 97°]", "Ca2": "6 N at 2.51 to 2.66 Å [CaN₆ octahedron, angles 84 to 95°]", "U": "6 N at 2.25 to 2.39 Å, 6 Ca at 3.48 to 3.54 Å, 2 Pu at 3.50 Å and 4 U (2 at 3.52 and 2 at 3.55 Å) [UN₆ octahedron, angles 83 to 97°]", "Pu": "6 N (2 at 2.44 and 4 at 2.46 Å), 6 Ca (4 at 3.48 and 2 at 3.51 Å), 4 U at 3.50 Å and 2 Pu at 3.52 Å [PuN₆ octahedron, angles 82 to 98°]", "N1": "2 U at 2.35 Å, 1 Pu at 2.44 Å and 3 Ca (1 at 2.51 and 2 at 2.61 Å)", "N2": "3 U (1 at 2.34 and 2 at 2.39 Å) and 3 Ca at 2.62 Å", "N3": "1 U at 2.25 Å, 2 Pu at 2.46 Å and 3 Ca (2 at 2.53 and 1 at 2.66 Å)"}, "shortest_distances_of_other_pairs_Å": {"Ca–Ca": 3.52}, "lowest_mixture_of_other_formulas": [{"formula": "Ca2UN3", "space_group": "Fddd", "share_of_atoms": 0.75, "formation_energy_eV_per_atom": -1.584, "structure_is_by_analogy": true}, {"formula": "UPu3N4", "space_group": "P2/c", "share_of_atoms": 0.167, "formation_energy_eV_per_atom": -1.581, "structure_is_from": "Alexandria"}, {"formula": "UPuN2", "space_group": "R-3m", "share_of_atoms": 0.083, "formation_energy_eV_per_atom": -1.571, "structure_is_from": "the Materials Project"}], "energy_above_that_mixture_meV_per_atom": 44}, "notes_on_the_results": {"notes": ["Through its 6 N, Ca1 shares edges with 6 Ca, 4 U and 2 Pu, and corners with 2 U and 4 Pu. Through its 6 N, Ca2 shares edges with 6 Ca, 4 U and 2 Pu, and corners with 5 U and 1 Pu. Through its 6 N, U shares edges with 6 Ca, 4 U and 2 Pu, and corners with 6 Ca. Through its 6 N, Pu shares edges with 6 Ca, 4 U and 2 Pu, and corners with 6 Ca.", "The formation energy is relative to fcc Ca, α-U, distorted δ-Pu (not its usual form, antiferromagnetic in r²SCAN, unlike the real metal) and N₂ molecules.", "DFT can miss strong correlation in the 5f bands of uranium and plutonium, so the real states at the Fermi level may be quite different."]}, "run_times": {"relaxation_and_ground_state": ["The learned potential PET-OMat, first guess at the structure, which DFT may not use (12 atoms): 9 s on 4 vCPUs (AMD EPYC).", "r²SCAN single point (12 atoms, 60 k-points, spin-polarised): 67 s on 4 vCPUs (Intel Xeon).", "r²SCAN single point, 18 runs (spin-polarised): from 41 s (12 atoms, 270 k-points, light settings) to 13 min (48 atoms, 72 k-points, light settings) on 16 vCPUs, summing to 55 min.", "r²SCAN single point (48 atoms, 72 k-points, spin-polarised, light settings): 22 min on 32 vCPUs (Intel Xeon).", "r²SCAN relaxation, 2 runs (spin-polarised): 2.3 min (12 atoms, 240 k-points, 8 steps) and 6.6 min (24 atoms, 120 k-points, 6 steps) on 16 vCPUs (Intel Xeon).", "r²SCAN single point with band energies, 2 runs (12 atoms, 576 k-points, spin-polarised): 92 s (bands at 5 k-points) and 2.1 min (bands at 341 k-points) on 16 vCPUs (Intel Xeon).", "r²SCAN single point with density of states (12 atoms, 108 k-points, 864-point k-mesh for the density of states, spin-polarised): 61 s on 16 vCPUs (Intel Xeon).", "r²SCAN+SOC single point with density of states (12 atoms, 108 k-points, 864-point k-mesh for the density of states): 6.0 min on 16 vCPUs (Intel Xeon).", "Together these used 32 vCPU-hours."]}}